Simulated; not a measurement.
{"formula": "NaHgCdF6", "space_group": "Pc", "property": "relaxed structure and formation energy", "method": {"name": "r²SCAN", "program": "dft", "known_error": "On oxides and halides in our tests, it missed measured formation enthalpies by 0.07 eV per atom and volumes by 1% on average. Its competing phases and elements may have used any of our builds. Put on one zero, their energies agreed within 0.13 meV per atom in nine of ten, but about one magnetic run in fifty ended in another state."}, "notes": ["A learned potential took the relaxation's first steps, and DFT finished it. No distortion of lower symmetry was looked for, except any that an order of spins or orbitals brings, so the crystal may be unstable against one.", "The values with spin–orbit coupling rest on a further run, with no atom moved and the spins started along c. All the others leave it out.", "The hull is built from a list of measured and predicted phases of these elements, in the same method. Most of those were relaxed by a learned potential and then loosely by DFT, which in a few left the potential's cell as it was.", "A label such as F1 counts that element's sites, in the structure's order.", "The formation energy is relative to bcc Na, solid Hg, hcp Cd and F₂ molecules.", "Our list of phases has no other structure of this formula, so none was compared.", "Its gap is called direct or indirect in the zone of the magnetic cell, which is twice as large as the crystal's primitive cell and folds its bands.", "r²SCAN can choose the wrong magnetic order, or give one to a crystal that really has none."], "caution": "Some of these results are doubtful; see the notes after them.", "structure": {"cell": {"a": 3.93, "b": 5.386, "c": 12.144, "beta": 108.84}, "sites": [["Na", "2a", 0, 0.2407, 0], ["Hg", "2a", 0.3375, 0.2481, 0.335], ["Cd", "2a", 0.6336, 0.2605, 0.658], ["F", "2a", 0.117, 0.0629, 0.6551], ["F", "2a", 0.247, 0.4392, 0.1804], ["F", "2a", 0.4297, 0.0251, 0.4813], ["F", "2a", 0.5521, 0.49, 0.0094], ["F", "2a", 0.7493, 0.0074, 0.3189], ["F", "2a", 0.9143, 0.4977, 0.8329]], "relaxed_in": "r²SCAN", "before_relaxation": {"source": "a calculated one from the Alexandria database", "space_group": "P4_2nm", "cell": {"a": 5.183, "c": 10.734}, "sites": [["Na", "2a", 0, 0, 0], ["Hg", "2a", 0, 0, 0.3334], ["Cd", "2a", 0, 0, 0.6656], ["F", "4c", 0.188, 0.188, 0.4993], ["F", "4c", 0.1962, 0.1962, 0.1729], ["F", "4c", 0.1977, 0.1977, 0.8266]]}}, "values": {"formation_energy_eV_per_atom": -2.049, "energy_above_hull_meV_per_atom": 54, "cohesive_energy_eV_per_atom": 2.92, "band_gap_eV": 0.72, "gap_is_direct": true, "least_direct_gap_eV": 0.72, "density_g_per_cm3": 6.14, "volume_Å3_per_atom": 13.52, "magnetic_order": "antiferromagnetic", "kind_of_order_is_decided_in_this_method": false, "net_moment_μB_per_formula_unit": 0.0, "formation_energy_with_spin_orbit_eV_per_atom": -2.053, "band_gap_with_spin_orbit_eV": 0.69, "dimensions_of_bonding": 3, "is_polar": true, "nearest_neighbours_Å": {"Hg–F": 2.07, "Cd–F": 2.19, "Na–F": 2.25}, "neighbours": {"Na": "8 F at 2.25 to 2.61 Å [NaF₈ cube]", "Hg": "8 F (4 at 2.07 to 2.15 and 4 at 2.46 to 2.67 Å)", "Cd": "8 F (7 at 2.19 to 2.42 and 1 at 2.84 Å) [distorted CdF₈ cube]", "F1": "2 Cd at 2.19 and 2.28 Å, 1 Na at 2.42 Å and 1 Hg at 2.67 Å", "F2": "1 Hg at 2.07 Å, 2 Cd at 2.29 and 2.84 Å and 1 Na at 2.35 Å", "F3": "1 Hg at 2.08 Å, 2 Na at 2.28 and 2.61 Å and 1 Cd at 2.40 Å", "F4": "1 Cd at 2.19 Å, 2 Na at 2.25 and 2.52 Å and 1 Hg at 2.46 Å", "F5 and F6": "2 Hg (1 at 2.13 to 2.15 and 1 at 2.60 to 2.66 Å), 1 Cd at 2.35 to 2.42 Å and 1 Na at 2.39 to 2.49 Å"}, "shortest_distances_of_other_pairs_Å": {"Hg–Cd": 3.71, "Na–Cd": 3.74, "Na–Hg": 3.79, "Na–Na": 3.93, "Hg–Hg": 3.93, "Cd–Cd": 3.93}, "lowest_mixture_of_other_formulas": [{"formula": "NaHgF4", "space_group": "I4/mcm", "share_of_atoms": 0.667, "formation_energy_eV_per_atom": -1.907, "structure_is_by_analogy": true}, {"formula": "CdF2", "space_group": "Fm-3m", "share_of_atoms": 0.333, "formation_energy_eV_per_atom": -2.495, "structure_is_from": "the Materials Project"}], "energy_above_that_mixture_meV_per_atom": 54}, "notes_on_the_results": {"notes": ["The crystal's relaxation began in space group P4_2nm with 18 atoms in the primitive cell, and didn't keep that symmetry.", "Through its 8 F, Na shares edges with 2 Na, 5 Hg and 5 Cd. Through its 8 F, Hg shares edges with 5 Na, 2 Hg and 5 Cd. Through its 8 F, Cd shares edges with 5 Na, 5 Hg and 2 Cd.", "The magnetic order is undecided, since the lowest states are too close to rank with confidence.", "The gap depends on the order: in r²SCAN and on the same k-points, another state, with a net moment of 1.0 μB per formula unit, has a gap that is 0.13 eV narrower.", "At its size, the gap in r²SCAN is typically 20 to 40% too narrow, by our tests, and can be under half the real one."]}, "run_times": {"relaxation_and_ground_state": ["The learned potential PET-MAD, first guess at the structure, which DFT may not use (18 atoms): 16 s on 4 vCPUs (AMD EPYC).", "r²SCAN single point, 9 runs (18 atoms): from 14 s (64 k-points, light settings) to 41 s (64 k-points, spin-polarised, light settings) on 4 vCPUs (Intel Xeon), summing to 4.0 min.", "r²SCAN single point, 22 runs (spin-polarised): from 6 s (36 atoms, 32 k-points, light settings) to 5.2 min (36 atoms, 192 k-points) on 16 vCPUs, summing to 16 min.", "r²SCAN relaxation, 13 runs (spin-polarised): from 16 s (36 atoms, 40 k-points, 2 steps) to 2.9 min (36 atoms, 32 k-points, 23 steps) on 16 vCPUs, summing to 13 min.", "r²SCAN single point with band energies, 3 runs (36 atoms, spin-polarised): from 17 s (28 k-points, bands at 13 k-points) to 3.2 min (192 k-points, bands at 10 k-points) on 16 vCPUs, summing to 5.0 min.", "r²SCAN+SOC single point with band energies (36 atoms, 28 k-points, bands at 13 k-points): 1.9 min on 16 vCPUs (Intel Xeon).", "Together these used 9.8 vCPU-hours."]}}